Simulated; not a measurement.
{"formula": "Cs3MnBr5", "space_group": "I4/mcm", "property": "relaxed structure and formation energy", "method": {"name": "r²SCAN+U+rVV10 (U = 1.7 eV on Mn)", "program": "dft", "known_error": "On oxides and halides with a U in our tests, it missed measured formation enthalpies by 0.03 eV per atom and volumes by 2% on average. Its competing phases and elements may have used one too. Put on one zero, their energies agreed within 0.13 meV per atom in nine of ten, but about one magnetic run in fifty ended in another state."}, "notes": ["A learned potential took the relaxation's first steps, and DFT finished it. No distortion of lower symmetry was looked for, except any that an order of spins or orbitals brings, so the crystal may be unstable against one.", "The hull is built from a list of measured and predicted phases of these elements, in the same method. Most of those were relaxed by a learned potential and then loosely by DFT, which in a few left the potential's cell as it was.", "The energies of the metals with a U, and of O₂, F₂ and Cl₂, each have a shift that is fitted to measured formation enthalpies.", "A label such as Cs1 counts that element's sites, in the structure's order.", "The formation energy is relative to bcc Cs, Mn's fitted energy and solid Br₂.", "Our list of phases has no other structure of this formula, so none was compared.", "In our tests on five chlorides and bromides, the gap in r²SCAN with a U was up to 1.5 eV too narrow.", "r²SCAN+U+rVV10 can choose the wrong magnetic order, or give one to a crystal that really has none."], "caution": "Some of these results are doubtful; see the notes after them.", "structure": {"cell": {"a": 9.447, "c": 15.492}, "sites": [["Cs", "4a", 0, 0, 0.25], ["Cs", "8h", 0.1553, 0.6553, 0], ["Mn", "4b", 0, 0.5, 0.25], ["Br", "4c", 0, 0, 0], ["Br", "16l", 0.15, 0.65, 0.3462]], "relaxed_in": "r²SCAN+U+rVV10 (U = 1.7 eV on Mn)", "before_relaxation": {"source": "a calculated one from the Materials Project", "space_group": "I4/mcm", "cell": {"a": 9.707, "c": 15.457}, "sites": [["Cs", "4a", 0, 0, 0.25], ["Cs", "8h", 0.1596, 0.6596, 0], ["Mn", "4b", 0, 0.5, 0.25], ["Br", "4c", 0, 0, 0], ["Br", "16l", 0.1452, 0.6452, 0.3461]]}}, "values": {"formation_energy_eV_per_atom": -1.815, "energy_above_hull_meV_per_atom": 13, "band_gap_eV": 4.26, "gap_is_direct": true, "least_direct_gap_eV": 4.26, "density_g_per_cm3": 4.1, "volume_Å3_per_atom": 38.41, "magnetic_order": "ferromagnetic", "kind_of_order_is_decided_in_this_method": false, "net_moment_μB_per_formula_unit": 5.0, "dimensions_of_bonding": 3, "is_polar": false, "nearest_neighbours_Å": {"Mn–Br": 2.5, "Cs–Br": 3.53}, "neighbours": {"Cs1": "10 Br (2 at 3.87 and 8 at 3.89 Å)", "Cs2": "8 Br (2 at 3.53, 2 at 3.57 and 4 at 3.74 Å)", "Mn": "4 Br at 2.50 Å [MnBr₄ tetrahedron]", "Br1": "6 Cs (4 at 3.57 and 2 at 3.87 Å)", "Br2": "1 Mn at 2.50 Å and 5 Cs (1 at 3.53, 2 at 3.74 and 2 at 3.89 Å)"}, "lowest_mixture_of_other_formulas": [{"formula": "CsMnBr3", "space_group": "P6_3/mmc", "share_of_atoms": 0.556, "formation_energy_eV_per_atom": -1.643, "structure_is_from": "the Materials Project"}, {"formula": "CsBr", "space_group": "Pm-3m", "share_of_atoms": 0.444, "formation_energy_eV_per_atom": -2.06, "structure_is_from": "the Materials Project"}], "energy_above_that_mixture_meV_per_atom": 13}, "measured": ["Measured at an unlisted temperature: a = 9.596 Å and c = 15.570 Å (Amit et al., Israel Journal of Chemistry 11, 749, 1973; COD 1523976). The relaxed volume is 3.6% smaller. Only the cell is compared, since that entry's coordinates are uncertain.", "Measured: density 3.95 g/cm³ (Cs3CoCl5 type, X-ray density, X-ray powder diffraction).", "Measured: volume 39.83 Å³/atom (diffraction)."], "notes_on_the_results": {"notes": ["The lowest orders that were compared lie within 1 meV per magnetic atom of each other, so in this method the crystal would order only below about 10 K, if at all, unless other pairs of spins couple more strongly.", "The relaxed crystal is itself among the listed phases, one from the Materials Project, and the Materials Project or the COD lists a sample in its space group.", "The magnetic order is undecided, since the lowest states are too close to rank with confidence.", "The gap depends on the order: in r²SCAN+U+rVV10 and on the same k-points, another state, with opposed spins and no net moment, has a gap that is 0.19 eV wider.", "Occupations of the d shells' natural orbitals, out of 1 for each spin, with U = 1.7 eV on Mn: Mn, majority 1.00 × 2, 0.99 × 3 and minority 0.08 × 2, 0.07, 0.04 × 2.", "The band gap is direct, at Γ. Both edges of the gap belong to the majority spin."]}, "run_times": {"relaxation_and_ground_state": ["The learned potential PET-OMat, first guess at the structure, which DFT may not use (18 atoms): 10 s on 4 vCPUs (AMD EPYC).", "r²SCAN+U+rVV10 single point, 3 runs (18 atoms, 16 k-points, spin-polarised): from 17 s to 20 s (both of those: light settings) on 4 vCPUs (AMD EPYC), summing to 57 s.", "r²SCAN+U+rVV10 single point, 6 runs (spin-polarised, light settings): from 9 s (18 atoms, 32 k-points) to 20 s (36 atoms, 16 k-points) on 16 vCPUs (AMD EPYC), summing to 80 s.", "r²SCAN+U+rVV10 relaxation, 3 runs (18 atoms, spin-polarised): from 14 s (75 k-points, 2 steps) to 29 s (16 k-points, 7 steps) on 16 vCPUs (AMD EPYC), summing to 68 s.", "r²SCAN+U+rVV10 single point with band energies, 2 runs (18 atoms, 75 k-points, spin-polarised): 13 s (bands at 3 k-points) and 27 s (bands at 33 k-points) on 16 vCPUs (AMD EPYC).", "Together these used 55 vCPU-minutes."]}}